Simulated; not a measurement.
{"material": "amorphous C₆₉N₁₃Si₁₁O₇ at 3.003 g/cm³", "nominal_atomic_percent": {"C": 69.0, "N": 13.0, "O": 7.0, "Si": 11.0}, "how_its_cells_were_made": "Learned potentials (NEPs) cooled 6 melts of about 101 atoms (starting temperature 4800 to 5500 K) at 11 to 710 K/ps, at the stated density. Of several coolings of each, the amorphous one of lowest energy was annealed by the learned potential PET-MAD. The amorphous ones were 5 from NEP89. VASP, in r²SCAN+rVV10 without spin, then relaxed each glass's atoms at 0 K. Springs hindered gas molecules from forming while it was hot, and O from bonding to C or H. The density is an input. So fast a quench leaves far more dangling bonds than a real film has, and the composition may really crystallise or unmix.", "caution": "Some of these results are doubtful; see the notes after them.", "remarks": ["Some of these results are doubtful; see the notes after them."], "cell": "Number 4 of 5. One cell's values scatter about the glass's.", "atoms_in_the_cell": {"C": 71, "N": 14, "O": 7, "Si": 11}, "structure": {"method": "A learned potential's quench, last relaxed in r²SCAN+rVV10 by our DFT code.", "cubic_cell_side_angstrom": 9.332, "positions_angstrom": {"C": [[6.28, 1.43, 9.14], [2.73, 2.61, 8.71], [0.39, 7.09, 4.66], [8.87, 3.34, 1.77], [8.99, 1.92, 2.36], [1.76, 6.64, 8.26], [2.55, 8.26, 1.16], [5.24, 3.52, 4.92], [3.84, 0.88, 0.8], [0.13, 6.39, 5.9], [6.52, 6.22, 2.16], [0.17, 8.14, 7.93], [3.75, 2.49, 6.51], [7.38, 1.16, 8.35], [8.52, 1.85, 3.82], [2.64, 0.31, 0.84], [0.28, 8.12, 0.14], [4.81, 4.54, 9.09], [0.64, 5.26, 1.15], [1.41, 6.81, 2.56], [0.74, 4.78, 3.64], [1.32, 8.94, 3.41], [8.88, 5.44, 8.03], [8.84, 1.01, 8.63], [5.12, 1.84, 8.47], [7.37, 0.15, 1.41], [1.77, 3.04, 2.42], [2.69, 5.63, 8.22], [3.34, 5.97, 1.21], [8.56, 7.4, 0.85], [9.23, 0.19, 7.44], [8.56, 0.87, 6.3], [7.63, 4.03, 3.77], [7.67, 5.48, 1.92], [6.25, 7.41, 1.51], [9.04, 4.18, 4.52], [8.94, 3.44, 0.25], [9.32, 4.72, 9.28], [9.32, 3.07, 7.22], [4.98, 8.07, 1.36], [0.16, 0.33, 0.52], [6.26, 2.59, 5.15], [1.53, 2.16, 9.11], [8.55, 0.74, 1.57], [0.39, 6.71, 7.43], [1.76, 6.19, 1.29], [2.6, 4.62, 7.2], [9.24, 2.71, 4.82], [9.13, 5.03, 5.76], [6.16, 0.96, 1.26], [9.08, 4.39, 7.02], [5.05, 2.08, 7.14], [0.77, 4.14, 2.24], [8.73, 6.11, 1.33], [3.77, 7.43, 1.25], [9.24, 2.22, 6.07], [6.21, 1.92, 6.38], [7.29, 1.29, 6.98], [3.67, 5.46, 9.19], [0.74, 6.24, 3.61], [1.2, 1.7, 2.27], [4.0, 2.16, 0.07], [1.43, 1.1, 0.82], [4.97, 0.12, 1.15], [0.11, 2.43, 8.58], [1.6, 7.35, 0.25], [7.16, 2.58, 3.94], [2.98, 3.31, 7.5], [1.79, 8.1, 2.47], [7.38, 8.09, 1.06], [4.54, 3.4, 0.7]], "N": [[7.06, 8.7, 3.96], [5.97, 4.63, 8.54], [1.7, 0.93, 3.39], [2.2, 5.06, 6.06], [4.71, 1.1, 3.68], [7.74, 4.16, 2.32], [3.38, 5.6, 3.95], [1.22, 9.09, 7.5], [2.7, 3.09, 3.35], [3.99, 3.36, 5.38], [3.0, 1.3, 5.92], [5.7, 5.8, 3.17], [0.48, 8.46, 4.4], [4.85, 3.52, 2.0]], "O": [[6.77, 5.53, 6.02], [5.46, 8.94, 5.99], [4.41, 7.91, 3.93], [3.83, 8.58, 7.79], [2.58, 7.96, 5.58], [6.37, 7.29, 7.91], [4.54, 6.54, 6.25]], "Si": [[6.28, 4.99, 4.56], [2.69, 9.11, 6.7], [4.27, 5.13, 2.62], [8.34, 0.15, 4.59], [5.5, 9.0, 4.35], [3.14, 1.56, 4.19], [6.89, 5.73, 7.66], [3.64, 6.91, 4.95], [5.74, 2.12, 2.73], [2.48, 4.35, 4.58], [5.09, 7.83, 7.07]]}}, "density": {"method": "It's an input.", "g_per_cm3": 3.0}, "pressure": {"method": "The static pressure at that density, in r²SCAN+rVV10 by our DFT code.", "known_error": "It was within 1.5 GPa of VASP's in 19 films. It depends on the quench, and isn't a prediction of a deposited film's stress.", "caution": "Some of these results are doubtful; see the notes after them.", "gpa": 12.8, "notes_on_the_results": {"caution": ["At this density the quenched network is strongly compressed, so the values below aren't those of a film that is free of stress."]}}, "thermal_conductivity": {"method": "Calculated by the harmonic theory of Allen and Feldman, in r²SCAN+rVV10 without spin, by our plane-wave PAW DFT code. That relaxed the cell's atoms again at its volume, to 0.003 eV/Å, and found its force constants by perturbation theory, at 500 eV and the k-point (¼, ¼, ¼). They were interpolated to 4×4×4 wavevectors. The long-ranged forces of the Born charges are left out in this cell, where the filled and empty levels at that k-point, which may be a defect's, lie within 0.5 eV, and the levels there are smeared by 0.05 eV. A mode's diffusivity sums its couplings to the others by the heat flux, and we gave that sum's delta function a Gaussian's standard deviation of 2.5 meV, which is four spacings of the lower half of the modes. The modes have Bose–Einstein statistics, and the structure is frozen at every temperature. Anharmonicity, the long free paths of sound waves, any electrons' heat and a film's interfaces are left out.", "known_error": "It failed its check, and can read far too low. For 17 films of silicon nitride, silicon and carbon at room temperature, it gave a median 0.7 of the measured value, and 0.4 to 1.0 for eight in ten. It told them apart no better than one constant does. Hydrogenated silicon came out at a third of the measured value, and a bulk diamond-like carbon at under a tenth. Three carbon films read 0.8 to 1.5 at room temperature, and 0.4 to 0.9 at 100 K.", "cautions": ["Some of these results are doubtful; see the notes after them."], "at_300_k_w_per_m_k": 1.6, "along_x_y_and_z_at_300_k_w_per_m_k": [1.55, 1.77, 1.5], "by_temperature_w_per_m_k": {"100 K": 0.406, "150 K": 0.748, "200 K": 1.08, "250 K": 1.36, "300 K": 1.6, "400 K": 1.96, "500 K": 2.19, "600 K": 2.34}, "notes_on_the_results": {"cautions": ["In this cell, halving or doubling the Gaussian changes the value at 100 K by 19%."]}}, "notes_on_the_results": {"caution": ["Some or all of this glass's cells have partly unmixed, into domains about as wide as a cell. So the values can depend on the cell's size, and needn't be a uniform glass's."], "remarks": ["1 of the 6 melts ended with crystallites or stacked layers, and is left out."]}, "run_times": ["r²SCAN+rVV10 relaxation, perturbation theory and Allen–Feldman sums in our DFT code (103 atoms): 388 s on 16 vCPUs (AMD EPYC)."]}